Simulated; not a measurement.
{"formula": "Rb3CeP2S8", "space_group": "P2_1", "property": "electric field gradients and quadrupole couplings", "method": {"name": "r²SCAN+rVV10", "program": "dft", "known_error": "In our tests on 74 crystals, none a known magnet or with a U, 83 quadrupole couplings lay typically 10% from the measured ones, but small ones can be far off, and in four salts with nearly degenerate d orbitals Fe's Mössbauer splittings were mostly 1.6 to 3 times too large."}, "notes": ["The gradients are for atoms at rest. Vzz is the tensor's principal value of largest size. A coupling is the size of eQVzz/h, for the isotope's tabulated quadrupole moment Q (Stone, IAEA, INDC(NDS)-0833, 2021). A site's number counts its element's sites in the structure's order.", "Spin–orbit coupling is left out, which can move the gradients at and beside Ce. In our tests it moved some heavy elements' by next to nothing, and Bi's in Bi₂Se₃ by over half.", "The gradients are those of the magnetic state, whose order, uneven filling of the orbitals or slight distortion can give a site a gradient or an asymmetry that the structure's symmetry forbids. Where it makes a site's atoms differ, the largest is given. An NQR line leaves out the hyperfine field of that order, which would split it.", "The remaining notes are on the crystal's structure and ground state.", "r²SCAN leaves the 4f electron of trivalent Ce at the Fermi level, which can make an insulator a metal. A partly filled 4f shell has several states in r²SCAN, and a calculation can end in one that is up to 0.1 eV per atom above the lowest.", "r²SCAN+rVV10 can choose the wrong magnetic order, or give one to a crystal that really has none."], "caution": "The crystal's structure or ground state is in some doubt; see the notes after the results.", "values": {"sites": {"Rb1": {"Vzz_1e21_V_per_m2": 1.51, "asymmetry": 0.57, "Vzz_axis": "towards a neighbouring P", "isotope": "87Rb", "quadrupole_coupling_size_MHz": 4.87, "highest_NQR_line_MHz": 2.57}, "Rb2": {"Vzz_1e21_V_per_m2": 2.27, "asymmetry": 0.08, "Vzz_axis": "at 82° to its shortest bond (to S)", "isotope": "87Rb", "quadrupole_coupling_size_MHz": 7.31, "highest_NQR_line_MHz": 3.66}, "Rb3": {"Vzz_1e21_V_per_m2": -4.08, "asymmetry": 0.47, "Vzz_axis": "towards a neighbouring S", "isotope": "87Rb", "quadrupole_coupling_size_MHz": 13.2, "highest_NQR_line_MHz": 6.82}, "Ce": {"Vzz_1e21_V_per_m2": null}, "P1": {"Vzz_1e21_V_per_m2": -1.4, "asymmetry": 0.24}, "P2": {"Vzz_1e21_V_per_m2": 0.95, "asymmetry": 0.26}, "S1": {"Vzz_1e21_V_per_m2": 19.0, "asymmetry": 0.08, "isotope": "33S", "quadrupole_coupling_size_MHz": 31.9, "highest_NQR_line_MHz": 16.0}, "S2": {"Vzz_1e21_V_per_m2": 17.2, "asymmetry": 0.23, "isotope": "33S", "quadrupole_coupling_size_MHz": 28.9, "highest_NQR_line_MHz": 14.6}, "S3": {"Vzz_1e21_V_per_m2": 17.4, "asymmetry": 0.28, "isotope": "33S", "quadrupole_coupling_size_MHz": 29.1, "highest_NQR_line_MHz": 14.8}, "S4": {"Vzz_1e21_V_per_m2": 18.0, "asymmetry": 0.17, "isotope": "33S", "quadrupole_coupling_size_MHz": 30.3, "highest_NQR_line_MHz": 15.2}, "S5": {"Vzz_1e21_V_per_m2": 18.0, "asymmetry": 0.38, "isotope": "33S", "quadrupole_coupling_size_MHz": 30.2, "highest_NQR_line_MHz": 15.5}, "S6": {"Vzz_1e21_V_per_m2": 17.7, "asymmetry": 0.1, "isotope": "33S", "quadrupole_coupling_size_MHz": 29.7, "highest_NQR_line_MHz": 14.9}, "S7": {"Vzz_1e21_V_per_m2": 16.8, "asymmetry": 0.17, "isotope": "33S", "quadrupole_coupling_size_MHz": 28.2, "highest_NQR_line_MHz": 14.2}, "S8": {"Vzz_1e21_V_per_m2": 18.5, "asymmetry": 0.18, "isotope": "33S", "quadrupole_coupling_size_MHz": 31.0, "highest_NQR_line_MHz": 15.6}}}, "structure": {"cell": {"a": 9.765, "b": 6.755, "c": 11.383, "beta": 89.4}, "sites": [["Rb", "2a", 0.0997, 0.0023, 0.3479], ["Rb", "2a", 0.1402, 0.5037, 0.0903], ["Rb", "2a", 0.3387, 0.5, 0.5697], ["Ce", "2a", 0.3869, 0.9838, 0.848], ["P", "2a", 0.1248, 0.0048, 0.6869], ["P", "2a", 0.4054, 0.0199, 0.1654], ["S", "2a", 0.058, 0.509, 0.3922], ["S", "2a", 0.1429, 0.7567, 0.7916], ["S", "2a", 0.1517, 0.2469, 0.7937], ["S", "2a", 0.2319, 0.0059, 0.0671], ["S", "2a", 0.2968, 0.9986, 0.5823], ["S", "2a", 0.3985, 0.2598, 0.274], ["S", "2a", 0.4319, 0.563, 0.948], ["S", "2a", 0.4221, 0.7685, 0.2627]], "relaxed_in": "r²SCAN+rVV10", "starting_structure": "a guess, made by putting other elements into another crystal's structure, and relaxing or resizing it with learned potentials"}, "ground_state": {"method": "r²SCAN+rVV10", "program": "dft", "energy_above_hull_meV_per_atom": 0, "magnetic_order": "ferromagnetic", "kind_of_order_is_decided_in_this_method": false}, "notes_on_the_results": {"notes": ["In 10²¹ V/m², Vzz comes out as −8.01 (asymmetry 0.77) at Ce. That isn't given as a value, since the f shell may be partly filled, and this calculation can't be relied on for which of its orbitals are filled.", "The remaining notes are on the crystal's structure and ground state.", "The magnetic order is undecided, since the lowest states are too close to rank with confidence.", "The magnetic order is in doubt, since the runs that ranked the orders may have filled the orbitals differently.", "Beside the open 4f shell of trivalent Ce, the gap in r²SCAN+rVV10 usually opens at the 4f levels, and one of this size was typically a third of HSE06's in our tests."]}, "run_times": {"this_property": ["r²SCAN+rVV10 single point with electric field gradients (28 atoms, 48 k-points, spin-polarised): 13 min on 16 vCPUs (Intel Xeon)."]}}